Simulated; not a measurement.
{"material": "Ir on ZnTe(001)", "family": "semiconductors under one contact", "design": {"semiconductor": "ZnTe", "face": "(001)", "contact": "Ir"}, "name": "Ir on ZnTe(001)", "semiconductor": "ZnTe", "semiconductor_face": "(001)", "contact": "Ir", "contact_structure": "fcc", "contact_space_group": "Fm-3m", "spin": "none, so any magnetic order is left out", "terminating_element": null, "segregated_element": null, "method": "Periodic cells of alternating semiconductor and contact, each with two interfaces and its own orientation of the contact, which takes the strain. The learned potential PET-MAD chose each cell's endings and arrangement. Our DFT code then relaxed all but the semiconductor's middle in r²SCAN (PAW, 480 eV). A barrier joins r²SCAN's Fermi level to the bulk's HSE06 band edges through the electrostatic potential in that middle, with spin–orbit coupling in the valence edge. It and the interface energy are means of the cell's two interfaces. The interface energy is against the bulk semiconductor and the strained contact, whose strain energy is the learned potential's, at the chemical potentials given, and against the pure element for any added atoms. A relaxation has settled once its forces are under 0.12 eV/Å and the next step promises under 0.03 eV, or once they are under 0.35 eV/Å and two steps have gained under 0.03 eV.", "check_against_measurements": {"summary": "The calculated electron barriers were compared with 84 published values, for cleanly laid metals and a few silicides on 16 semiconductors, and their difference between two semiconductors under one contact was 0.42 eV off (root mean square), or 0.38 eV without two partly finished cases. Diamond, SiC, GaN and ZnO were then set aside, as their barriers had been 0.6 to 1.2 eV off in separate checks of changing the contact, and on the other eleven it was 0.30 eV off, against 0.58 eV for predicting none, with barriers that were 0.16 eV too low on average, and nearly 0.4 eV on ZnS, ZnTe and CdTe. The difference between two contacts on one III–V crystal was worse than predicting none, and so was that between two nitrides or other such compounds on Si or Ge. On Ge, counting a later comparison, six of the seven contacts that were calculated under 0.35 eV measure 0.49 to 0.60. The ordered alloys, InAs, GaSb, AlSb, AlP, BP, BAs, BeTe, CdSe, the polar faces of CdS, compound contacts on any of these but Si and Ge, hole barriers, interface energies and the effect of changing the face are unchecked.", "properties": {"electron barrier": {"bar": "missed, with an error in a change of 0.42 eV, against a bar of 0.40 and 1.50 for predicting no change, once two partly finished cases are counted", "least_change_taken_as_resolved": "0.45 eV"}}, "failed": {"a barrier's change between two contacts on one III–V crystal": "an error in a change of 0.22 eV, against a bar of 0.40 and 0.17 for predicting no change", "a barrier's change between two nitrides or other such compounds on Si or Ge": "an error in a change of 0.36 eV, against a bar of 0.40 and 0.26 for predicting no change"}}, "notes": ["with one cell, the barrier is that of the arrangement found, and another search could give a different one", "every interface is clean and at 0 K; the search lets the outer 3 to 4 Å of each crystal mix, which for a reactive metal can take up most or all of the contact, as that may be only 11 Å thick", "the search is short and can miss the lowest arrangement, and the barriers have no image lowering or band bending", "the k-mesh is shifted to leave out the zone's centre, so states at a band's very edge aren't sampled; a negative barrier means that the Fermi level lies in the band, and its size is rough", "VASP supplied the band edges' small steps from the k-mesh to the true extrema, and the spin–orbit shift"], "electron_barrier_eV": 1.52, "hole_barrier_eV": 0.44, "hse06_band_gap_eV": 1.96, "interface_energy_J_per_m2": 1.23, "values_are": "means over the cells", "cells_without_a_result": 0, "barrier_standard_error_eV": 0.14, "barrier_standard_error_is": "from the 0.14 eV by which such a contact's cells usually scatter", "chemical_potentials_against_the_elements_eV": {"Zn": -0.57, "Te": -0.57, "Ir": 0.0}, "cells": [{"contact_face": "(100)", "contact_strains_percent": [0.6, 0.6], "area_angstrom2": 37.4, "formula": "Ir35Te14Zn16", "electron_barrier_eV": 1.52, "hole_barrier_eV": 0.44, "interface_energy_J_per_m2": 1.23, "depth_of_the_deepest_atom_whose_bonding_differs_from_the_bulks_angstrom": 4.6, "k_mesh": [4, 4, 1], "largest_force_eV_per_angstrom": 0.086, "relaxation_settled": true, "thickest_mixed_layer_angstrom": 0.0, "contact_atoms": 35, "contact_atoms_over_3.6_angstrom_from_the_semiconductors": 25, "structure_from_the_learned_potential": {"lattice_angstrom": [[4.324, 4.324, 0.0], [-4.324, 4.324, 0.0], [-0.553, 3.287, 34.931]], "species": ["Ir", "Ir", "Ir", "Ir", "Ir", "Ir", "Ir", "Ir", "Ir", "Ir", "Zn", "Te", "Zn", "Zn", "Te", "Te", "Zn", "Zn", "Te", "Te", "Zn", "Zn", "Te", "Te", "Zn", "Zn", "Te", "Te", "Zn", "Zn", "Te", "Te", "Zn", "Zn", "Te", "Te", "Zn", "Te", "Zn", "Zn", "Ir", "Ir", "Ir", "Ir", "Ir", "Ir", "Ir", "Ir", "Ir", "Ir", "Ir", "Ir", "Ir", "Ir", "Ir", "Ir", "Ir", "Ir", "Ir", "Ir", "Ir", "Ir", "Ir", "Ir", "Ir"], "cartesian_positions_angstrom": [[-1.983, 4.299, -12.88], [-0.264, 0.818, -12.854], [0.61, 3.396, -12.85], [-1.142, 6.872, -12.853], [1.457, 5.99, -12.842], [0.594, 7.727, -11.024], [-1.119, 2.543, -11.006], [-0.246, 5.146, -10.951], [2.329, 4.283, -10.942], [1.454, 1.694, -10.91], [-0.942, 6.946, -9.17], [-2.073, 4.153, -9.15], [-0.53, 0.919, -9.139], [0.773, 3.543, -9.093], [0.024, 2.143, -6.9], [-0.044, 6.309, -6.837], [2.162, 6.486, -5.35], [2.162, 2.162, -5.35], [-2.162, 4.324, -3.822], [2.162, 4.324, -3.822], [4.324, 4.324, -2.293], [0.0, 4.324, -2.293], [0.0, 2.162, -0.764], [0.0, 6.486, -0.764], [2.162, 6.486, 0.764], [2.162, 2.162, 0.764], [-2.162, 4.324, 2.293], [2.162, 4.324, 2.293], [4.324, 4.324, 3.822], [0.0, 4.324, 3.822], [0.0, 2.162, 5.35], [0.0, 6.486, 5.35], [2.126, 6.51, 6.907], [2.174, 2.264, 6.852], [2.368, 4.33, 8.386], [-2.133, 4.406, 8.408], [-3.531, 5.135, 10.614], [0.169, 6.615, 10.675], [-0.927, 3.825, 10.657], [1.69, 3.408, 10.7], [-1.692, 5.816, 12.435], [3.503, 4.119, 12.472], [0.042, 2.366, 12.464], [-2.54, 3.245, 12.531], [0.922, 4.957, 12.547], [2.657, 5.821, 14.366], [-3.396, 4.975, 14.375], [-0.817, 4.098, 14.378], [1.776, 3.222, 14.377], [0.025, 6.706, 14.404], [0.047, 2.369, 16.291], [3.495, 4.101, 16.301], [-1.681, 5.82, 16.313], [-2.549, 3.238, 16.305], [0.916, 4.973, 16.298], [2.641, 5.834, 18.224], [1.774, 3.239, 18.226], [-3.413, 4.967, 18.229], [0.045, 6.696, 18.23], [-0.82, 4.103, 18.228], [0.902, 4.967, 20.14], [0.053, 2.368, 20.148], [3.504, 4.115, 20.152], [-1.682, 5.834, 20.157], [-2.55, 3.238, 20.164]]}, "structure_relaxed_in_r2scan": {"lattice_angstrom": [[4.324, 4.324, 0.0], [-4.324, 4.324, 0.0], [-0.559, 3.294, 34.891]], "species": ["Ir", "Ir", "Ir", "Ir", "Ir", "Ir", "Ir", "Ir", "Ir", "Ir", "Zn", "Te", "Zn", "Zn", "Te", "Te", "Zn", "Zn", "Te", "Te", "Zn", "Zn", "Te", "Te", "Zn", "Zn", "Te", "Te", "Zn", "Zn", "Te", "Te", "Zn", "Zn", "Te", "Te", "Zn", "Te", "Zn", "Zn", "Ir", "Ir", "Ir", "Ir", "Ir", "Ir", "Ir", "Ir", "Ir", "Ir", "Ir", "Ir", "Ir", "Ir", "Ir", "Ir", "Ir", "Ir", "Ir", "Ir", "Ir", "Ir", "Ir", "Ir", "Ir"], "cartesian_positions_angstrom": [[-1.976, 4.287, -12.872], [-0.259, 0.819, -12.858], [0.623, 3.382, -12.852], [-1.114, 6.854, -12.858], [1.459, 5.977, -12.844], [0.607, 7.712, -11.034], [-1.12, 2.536, -11.027], [-0.247, 5.132, -10.96], [2.345, 4.274, -10.977], [1.461, 1.677, -10.924], [-0.912, 6.946, -9.172], [-2.063, 4.146, -9.162], [-0.546, 0.929, -9.142], [0.812, 3.546, -9.102], [0.02, 2.15, -6.904], [-0.045, 6.303, -6.824], [2.162, 6.486, -5.35], [2.162, 2.162, -5.35], [-2.162, 4.324, -3.822], [2.162, 4.324, -3.822], [4.324, 4.324, -2.293], [0.0, 4.324, -2.293], [0.0, 2.162, -0.764], [0.0, 6.486, -0.764], [2.162, 6.486, 0.764], [2.162, 2.162, 0.764], [-2.162, 4.324, 2.293], [2.162, 4.324, 2.293], [4.324, 4.324, 3.822], [0.0, 4.324, 3.822], [0.0, 2.162, 5.35], [0.0, 6.486, 5.35], [2.118, 6.51, 6.911], [2.176, 2.267, 6.848], [2.373, 4.33, 8.377], [-2.138, 4.408, 8.42], [-3.541, 5.17, 10.631], [0.18, 6.618, 10.696], [-0.938, 3.803, 10.66], [1.694, 3.438, 10.706], [-1.677, 5.82, 12.463], [3.515, 4.109, 12.492], [0.047, 2.381, 12.506], [-2.538, 3.239, 12.552], [0.931, 4.962, 12.568], [2.672, 5.814, 14.378], [-3.39, 4.979, 14.379], [-0.824, 4.103, 14.388], [1.791, 3.241, 14.393], [0.039, 6.704, 14.406], [0.051, 2.374, 16.293], [3.512, 4.109, 16.301], [-1.674, 5.822, 16.296], [-2.54, 3.237, 16.303], [0.921, 4.967, 16.293], [2.649, 5.836, 18.202], [1.778, 3.236, 18.218], [-3.405, 4.964, 18.217], [0.054, 6.7, 18.211], [-0.813, 4.1, 18.213], [0.912, 4.968, 20.128], [0.054, 2.369, 20.118], [3.515, 4.106, 20.127], [-1.678, 5.83, 20.133], [-2.536, 3.24, 20.132]]}}], "notes_on_the_results": {"notes": ["the chemical potentials given are in the middle of the range that the two crystals allow; the search could add or remove atoms at those, as if from a reservoir, and the interface energy includes what that gained; had the two crystals been their only source, with pure elements left over, the same cells would give about 1.5 J/m², or less if those elements reacted in turn", "the calculated gap is 0.2 to 0.4 eV narrower than the measured one"]}, "run_times": ["structure search with the learned potential PET-MAD (65 atoms): 387 s on 16 vCPUs (Intel Xeon).", "r²SCAN relaxation in our DFT code (65 atoms): 38 s on 16 vCPUs (AMD EPYC).", "r²SCAN single point in our DFT code (65 atoms): 163 s on 16 vCPUs (AMD EPYC)."]}